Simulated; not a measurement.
{"formula": "V5Cr4Zn", "space_group": "P4/mmm", "property": "a calculation that gave no result", "of": {"calculation": "a search for hops in a learned potential", "settings": {"ion": "V", "by": "vacancy"}}, "method": {"name": "a search for hops in a learned potential, for the crystal as relaxed in r²SCAN", "program": "UPET 0.3.1, and the DFT code"}, "notes": ["The remaining notes are on the crystal's structure and ground state.", "r²SCAN puts the magnetic metals Cr, Fe and Co too low in energy beside many of their compounds, so one that has been made can seem unstable, most of all where that element is among its competing phases.", "r²SCAN can give a metal moments that are too large, or that the real one lacks, and can choose the wrong order."], "structure": {"cell": {"a": 2.971, "c": 14.677}, "sites": [["V", "1a", 0, 0, 0], ["V", "2g", 0, 0, 0.1994], ["V", "2g", 0, 0, 0.3916], ["Cr", "2h", 0.5, 0.5, 0.0996], ["Cr", "2h", 0.5, 0.5, 0.2999], ["Zn", "1d", 0.5, 0.5, 0.5]], "relaxed_in": "r²SCAN", "starting_structure": "a calculated one from the Alexandria database"}, "ground_state": {"method": "r²SCAN", "program": "dft", "energy_above_hull_meV_per_atom": 43, "magnetic_order": "antiferromagnetic"}, "notes_on_the_results": {"notes": ["No barrier is given for V by vacancies, since the lowest path that was found between V's own sites needs a hop of 2.97 Å, while Cr's lie 2.49 Å from them, so that a cycle of jumps through those, which isn't tried, may be lower. So DFT had no sound path to calculate. The search ran in the learned potential PET-OMat, in a supercell of 160 atoms that repeats every 8.4 Å, with the crystal's lattice held. The vacancy and its saddles were then relaxed again in a cell of 320 atoms (11.9 Å), whose energies are given. The vacancy is lowest at V3. It is 1.95 eV higher at V2 and 1.97 eV higher at V1. Energies are counted from the vacancy's lowest form. The vacancy's lowest hops are one from V3 to V3, of 2.97 Å along a, with its saddle at 1.75 eV; one from V3 to V2, of 2.82 Å along c, at 2.71 eV; one from V3 to V3, of 3.18 Å along c, at 2.80 eV; one from V2 to V1, of 2.93 Å along c, at 4.05 eV; one from V2 to V2, of 2.97 Å along a, at 4.07 eV. Of 12 candidate hops, 6 were followed to a saddle. The search dropped 6 of the 12 beforehand, for lying over about 5 eV halfway or for sliding to another resting place. As the potential relaxes them, without DFT, the hops that it followed to a saddle cross the crystal in the ab plane at 1.75 eV, which fails a check and may be far off. That figure doesn't count as a value. Every barrier, place, length and energy here, but the perfect crystal's, comes from structures that the learned potential relaxed and DFT didn't. Within one search, any second potential only recalculates the energies, with no atom moved, and its figures aren't given here."]}, "run_times": {"this_calculation": ["The learned potential PET-OMat, relaxations and nudged elastic bands for a vacancy's hops, then single points of the smaller cell in MACE-MPA-0 (159 atoms, at least 6 paths, minima and saddles relaxed again with 319 atoms): 24 min on 16 vCPUs (AMD EPYC)."]}}